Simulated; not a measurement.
{"formula": "BaSrMgAsP", "space_group": "Cmc2_1", "property": "phonon spectrum", "method": {"name": "harmonic phonons by finite displacements in r²SCAN+rVV10", "program": "The DFT code for the forces and phonopy 4.13 for the interpolation, with our own scripts for the force constants and sums", "known_error": "In our tests of r²SCAN on insulators without moments, the highest optical frequency at Γ, without any longitudinal shift, was typically 1.3% from the measured one (91 crystals) and the entropy at 298 K 1.2% (62), with nine in ten within about 6 and 4%, but one soft polar mode was 30% too low."}, "notes": ["The force constants are from frozen waves at 12 distinct wavevectors, on a superlattice that is at least 15 Å across.", "The LO–TO splitting is from Born charges and ε∞ found by perturbation theory with r²SCAN.", "The optical frequencies at Γ are without the shift of the longitudinal modes.", "The sums over the modes are given whether or not the crystal survives to each temperature, and leave out anharmonicity and thermal expansion.", "An instability between the calculated wavevectors could be missed, as could a weak one to a uniform strain.", "The Debye temperature is that of a Debye spectrum with the same mean frequency, and can lie far from the usual one, which rests on the sound waves.", "The dispersion's lines are in the reciprocal axes of the conventional cell, and run from Γ up to the wave that doubles the primitive cell. A point with * is interpolated, which is least sure for the lowest branches, and can make a real mode imaginary. At ζ = 0 the longitudinal modes have their shift for that direction.", "Wavevectors q are in the reciprocal axes of the conventional cell. After ≡ comes the shortest equivalent one.", "The remaining notes are on the crystal's structure and ground state.", "The gap in r²SCAN+rVV10 is typically 20 to 30% too narrow, by our tests."], "structure": {"cell": {"a": 4.463, "b": 17.176, "c": 7.645}, "sites": [["Ba", "4a", 0, 0.2064, 0], ["Sr", "4a", 0, 0.0351, 0.3307], ["Mg", "4a", 0, 0.4073, 0.1768], ["As", "4a", 0, 0.442, 0.5344], ["P", "4a", 0, 0.1624, 0.5974]], "relaxed_in": "r²SCAN+rVV10", "starting_structure": "a calculated one from the Open Quantum Materials Database"}, "values": {"has_imaginary_modes": false, "highest_frequency_cm-1": 342, "optical_frequencies_at_gamma_cm-1": [67, 68, 74, 84, 89, 92, 112, 116, 127, 130, 136, 138, 145, 149, 156, 157, 167, 173, 190, 193, 219, 232, 244, 272, 290, 305, 305], "highest_longitudinal_frequency_at_gamma_cm-1": 342, "frequencies_at_zone_boundary_cm-1": {"q = (1, 0, 1/2) ≡ (0, 1, 1/2)": [40, 40, 61, 61, 77, 77, 83, 83, 96, 96, 119, 119, 138, 138, 142, 142, 148, 148, 164, 164, 185, 185, 208, 208, 246, 246, 297, 297, 305, 305], "q = (0, 0, 1/2)": [40, 40, 54, 54, 64, 64, 87, 87, 101, 101, 116, 116, 134, 134, 142, 142, 147, 147, 163, 163, 188, 188, 210, 210, 260, 260, 285, 285, 305, 305], "q = (1, 0, 0) ≡ (0, 1, 0)": [40, 51, 51, 54, 69, 70, 82, 92, 94, 100, 112, 129, 130, 140, 146, 148, 148, 158, 162, 165, 186, 186, 199, 210, 237, 245, 298, 300, 305, 305], "q = (1/2, 1/2, 1/2)": [49, 49, 82, 82, 87, 87, 98, 98, 105, 105, 115, 115, 126, 126, 146, 146, 158, 158, 188, 188, 210, 210, 227, 227, 234, 234, 286, 286, 292, 292], "q = (1/2, 1/2, 0)": [64, 67, 78, 82, 88, 89, 95, 96, 98, 113, 118, 120, 128, 130, 136, 150, 153, 160, 184, 187, 203, 218, 219, 224, 225, 235, 280, 288, 293, 300]}, "dispersion_cm-1": {"(ζ, 0, 0)": {"ζ = 0": [0, 0, 0, 67, 68, 76, 84, 89, 92, 112, 116, 127, 130, 136, 138, 145, 156, 156, 157, 173, 188, 190, 193, 219, 232, 244, 272, 290, 305, 342], "ζ = 1/2*": [64, 68, 78, 81, 87, 89, 94, 97, 98, 112, 119, 120, 128, 130, 136, 151, 153, 160, 184, 187, 203, 219, 219, 222, 226, 235, 281, 286, 298, 298], "ζ = 1": [40, 51, 51, 54, 69, 70, 82, 92, 94, 100, 112, 129, 130, 140, 146, 148, 148, 158, 162, 165, 186, 186, 199, 210, 237, 245, 298, 300, 305, 305]}, "(0, ζ, 0)": {"ζ = 0": [0, 0, 0, 67, 68, 74, 84, 89, 92, 112, 121, 130, 132, 138, 145, 149, 154, 157, 158, 167, 173, 191, 193, 224, 232, 249, 290, 303, 305, 305], "ζ = 1/2*": [24, 29, 41, 65, 68, 69, 81, 90, 96, 112, 113, 130, 131, 139, 145, 148, 150, 158, 160, 167, 177, 190, 195, 217, 235, 247, 293, 303, 305, 306], "ζ = 1": [40, 51, 51, 54, 69, 70, 82, 92, 94, 100, 112, 129, 130, 140, 146, 148, 148, 158, 162, 165, 186, 186, 199, 210, 237, 245, 298, 300, 305, 305]}, "(0, 0, ζ)": {"ζ = 0": [0, 0, 0, 67, 69, 74, 84, 89, 93, 112, 116, 127, 130, 136, 139, 149, 156, 156, 157, 167, 177, 190, 199, 219, 244, 270, 272, 293, 305, 305], "ζ = 1/4*": [25, 31, 36, 64, 65, 72, 77, 84, 102, 104, 115, 131, 135, 135, 137, 145, 147, 153, 159, 166, 181, 191, 203, 216, 250, 267, 277, 291, 305, 305], "ζ = 1/2": [40, 40, 54, 54, 64, 64, 87, 87, 101, 101, 116, 116, 134, 134, 142, 142, 147, 147, 163, 163, 188, 188, 210, 210, 260, 260, 285, 285, 305, 305]}}, "density_of_states": {"bin_width_cm-1": 20, "percent_of_modes": [0, 2, 5, 9, 12, 8, 12, 11, 3, 8, 8, 5, 3, 4, 4, 5, 1]}, "mean_frequency_cm-1": 157, "mean_frequency_by_element_cm-1": {"Ba": 82, "Sr": 119, "Mg": 232, "As": 135, "P": 217}, "debye_temperature_of_the_mean_frequency_K": 301, "widest_gap_cm-1": 0, "zero_point_energy_meV_per_atom": 29.2, "vibrational_free_energy_meV_per_atom": {"50 K": 29, "100 K": 24, "200 K": 3, "298 K": -29, "600 K": -170, "1000 K": -417}, "vibrational_entropy_J_per_K_mol_atoms": {"50 K": 4.4, "100 K": 13.0, "200 K": 26.7, "298 K": 35.8, "600 K": 52.7, "1000 K": 65.3}, "isochoric_heat_capacity_J_per_K_mol_atoms": {"50 K": 8.4, "100 K": 16.5, "200 K": 22.1, "298 K": 23.6, "600 K": 24.6, "1000 K": 24.8}, "isochoric_specific_heat_at_298_K_J_per_g_K": 0.332, "mean_on_site_force_constant_N_per_m": {"Ba": 64, "Sr": 84, "Mg": 83, "As": 87, "P": 93}, "rms_displacement_along_one_axis_at_298_K_Å": {"Ba": 0.11, "Sr": 0.1, "Mg": 0.103, "As": 0.092, "P": 0.101}, "rms_displacement_along_one_axis_at_0_K_Å": {"Ba": 0.041, "Sr": 0.043, "Mg": 0.059, "As": 0.043, "P": 0.054}, "rms_displacement_by_axis_at_298_K_Å": {"Ba": {"a": 0.101, "b": 0.102, "c": 0.124}, "Sr": {"a": 0.094, "b": 0.112, "c": 0.092}, "Mg": {"a": 0.093, "b": 0.1, "c": 0.114}, "As": {"a": 0.088, "b": 0.097, "c": 0.092}, "P": {"a": 0.085, "b": 0.098, "c": 0.117}}}, "ground_state": {"method": "r²SCAN+rVV10", "program": "dft", "energy_above_hull_meV_per_atom": 0, "magnetic_order": "none"}, "notes_on_the_results": {"notes": ["The zone's boundary is listed only where a wave doubles the cell. The softest mode there has 63% of its kinetic energy on Ba and 15% on Sr. Ba moves furthest.", "The spectrum has no gap wider than 6 cm⁻¹."]}, "run_times": {"this_property": ["r²SCAN+rVV10 single point (10 atoms, 96 k-points): 33 s on 4 vCPUs (Intel Xeon).", "r²SCAN+rVV10 single point, 150 runs: from 7 s (10 atoms, 96 k-points) to 2.8 min (60 atoms, 16 k-points) on 16 vCPUs, summing to 1.7 h.", "r²SCAN DFPT permittivity and Born charges with their ground state (10 atoms, 80 k-points, further k-points of its own for the field's response): 48 s on 16 vCPUs (AMD EPYC).", "phonopy, phonon spectrum and thermal properties from given force constants (10 atoms): 2 s on 4 vCPUs (Intel Xeon).", "phonopy, phonon density of states from given force constants (10 atoms): 1 s on 4 vCPUs (Intel Xeon).", "phonopy, phonon dispersion from given force constants (10 atoms): 1 s on 4 vCPUs (Intel Xeon).", "Together these used 27 vCPU-hours."]}}